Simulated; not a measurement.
{"formula": "C8H20F4O4Te", "space_group": "P2_1", "property": "electric field gradients and quadrupole couplings", "method": {"name": "r²SCAN+rVV10", "program": "dft", "known_error": "In our tests on 74 crystals, 83 quadrupole couplings of various elements lay typically 10% from the measured ones, and within 25% four times in five, though small ones can be far off."}, "notes": ["The gradients are for atoms at rest. Vzz is the tensor's principal value of largest size. A coupling is the size of eQVzz/h, for the isotope's tabulated quadrupole moment Q (Stone, IAEA, INDC(NDS)-0833, 2021). A site's number counts its element's sites in the structure's order.", "Spin–orbit coupling is left out, which can move the gradients at and beside Te. In our tests it moved some heavy elements' by next to nothing, and Bi's in Bi₂Se₃ by over half.", "Our tests had no ²H. Where water or a CH₃, NH₃ or NH₄ group turns, a measured coupling is an average, and can be far smaller.", "The remaining notes are on the crystal's structure and ground state.", "In a crystal of molecules, the gap in r²SCAN+rVV10 was typically 35 to 45% narrower than by G₀W₀ in our tests.", "With spin–orbit coupling a gap in r²SCAN+rVV10 is usually too narrow, so it needn't be nearer the real one than the gap without."], "caution": "Some of these results are doubtful; see the notes after them.", "values": {"sites": {"C1": {"Vzz_1e21_V_per_m2": 4.3, "asymmetry": 0.08}, "C2": {"Vzz_1e21_V_per_m2": 3.83, "asymmetry": 0.17}, "C3": {"Vzz_1e21_V_per_m2": 4.3, "asymmetry": 0.24}, "C4": {"Vzz_1e21_V_per_m2": 4.3, "asymmetry": 0.09}, "C5": {"Vzz_1e21_V_per_m2": 4.31, "asymmetry": 0.12}, "C6": {"Vzz_1e21_V_per_m2": 4.37, "asymmetry": 0.1}, "C7": {"Vzz_1e21_V_per_m2": 3.91, "asymmetry": 0.27}, "C8": {"Vzz_1e21_V_per_m2": 3.98, "asymmetry": 0.1}, "H1": {"Vzz_1e21_V_per_m2": 2.63, "asymmetry": 0.09, "isotope": "2H", "quadrupole_coupling_size_MHz": 0.182, "highest_NQR_line_MHz": 0.14}, "H2": {"Vzz_1e21_V_per_m2": 2.8, "asymmetry": 0.1, "isotope": "2H", "quadrupole_coupling_size_MHz": 0.194, "highest_NQR_line_MHz": 0.15}, "H3": {"Vzz_1e21_V_per_m2": 2.59, "asymmetry": 0.1, "isotope": "2H", "quadrupole_coupling_size_MHz": 0.179, "highest_NQR_line_MHz": 0.138}, "H4": {"Vzz_1e21_V_per_m2": 2.67, "asymmetry": 0.08, "isotope": "2H", "quadrupole_coupling_size_MHz": 0.185, "highest_NQR_line_MHz": 0.142}, "H5": {"Vzz_1e21_V_per_m2": 2.58, "asymmetry": 0.06, "isotope": "2H", "quadrupole_coupling_size_MHz": 0.178, "highest_NQR_line_MHz": 0.136}, "H6": {"Vzz_1e21_V_per_m2": 2.64, "asymmetry": 0.09, "isotope": "2H", "quadrupole_coupling_size_MHz": 0.183, "highest_NQR_line_MHz": 0.141}, "H7": {"Vzz_1e21_V_per_m2": 2.84, "asymmetry": 0.09, "isotope": "2H", "quadrupole_coupling_size_MHz": 0.196, "highest_NQR_line_MHz": 0.151}, "H8": {"Vzz_1e21_V_per_m2": 2.66, "asymmetry": 0.09, "isotope": "2H", "quadrupole_coupling_size_MHz": 0.184, "highest_NQR_line_MHz": 0.142}, "H9": {"Vzz_1e21_V_per_m2": 2.64, "asymmetry": 0.09, "isotope": "2H", "quadrupole_coupling_size_MHz": 0.182, "highest_NQR_line_MHz": 0.141}, "H10": {"Vzz_1e21_V_per_m2": 2.67, "asymmetry": 0.09, "isotope": "2H", "quadrupole_coupling_size_MHz": 0.185, "highest_NQR_line_MHz": 0.143}, "H11": {"Vzz_1e21_V_per_m2": 2.63, "asymmetry": 0.09, "isotope": "2H", "quadrupole_coupling_size_MHz": 0.182, "highest_NQR_line_MHz": 0.141}, "H12": {"Vzz_1e21_V_per_m2": 2.61, "asymmetry": 0.08, "isotope": "2H", "quadrupole_coupling_size_MHz": 0.18, "highest_NQR_line_MHz": 0.139}, "H13": {"Vzz_1e21_V_per_m2": 2.8, "asymmetry": 0.08, "isotope": "2H", "quadrupole_coupling_size_MHz": 0.194, "highest_NQR_line_MHz": 0.149}, "H14": {"Vzz_1e21_V_per_m2": 2.59, "asymmetry": 0.07, "isotope": "2H", "quadrupole_coupling_size_MHz": 0.179, "highest_NQR_line_MHz": 0.137}, "H15": {"Vzz_1e21_V_per_m2": 2.67, "asymmetry": 0.08, "isotope": "2H", "quadrupole_coupling_size_MHz": 0.185, "highest_NQR_line_MHz": 0.142}, "H16": {"Vzz_1e21_V_per_m2": 2.64, "asymmetry": 0.07, "isotope": "2H", "quadrupole_coupling_size_MHz": 0.183, "highest_NQR_line_MHz": 0.14}, "H17": {"Vzz_1e21_V_per_m2": 2.72, "asymmetry": 0.08, "isotope": "2H", "quadrupole_coupling_size_MHz": 0.188, "highest_NQR_line_MHz": 0.145}, "H18": {"Vzz_1e21_V_per_m2": 2.75, "asymmetry": 0.08, "isotope": "2H", "quadrupole_coupling_size_MHz": 0.19, "highest_NQR_line_MHz": 0.146}, "H19": {"Vzz_1e21_V_per_m2": 2.59, "asymmetry": 0.06, "isotope": "2H", "quadrupole_coupling_size_MHz": 0.179, "highest_NQR_line_MHz": 0.137}, "H20": {"Vzz_1e21_V_per_m2": 2.6, "asymmetry": 0.08, "isotope": "2H", "quadrupole_coupling_size_MHz": 0.18, "highest_NQR_line_MHz": 0.139}, "O1": {"Vzz_1e21_V_per_m2": -18.0, "asymmetry": 0.92, "Vzz_axis": "at 89° to its shortest bond (to C)", "isotope": "17O", "quadrupole_coupling_size_MHz": 11.2, "highest_NQR_line_MHz": 2.99}, "O2": {"Vzz_1e21_V_per_m2": -19.4, "asymmetry": 0.77, "Vzz_axis": "at 89° to its shortest bond (to C)", "isotope": "17O", "quadrupole_coupling_size_MHz": 12.0, "highest_NQR_line_MHz": 3.3}, "O3": {"Vzz_1e21_V_per_m2": -18.6, "asymmetry": 0.83, "Vzz_axis": "at 88° to its shortest bond (to C)", "isotope": "17O", "quadrupole_coupling_size_MHz": 11.5, "highest_NQR_line_MHz": 3.14}, "O4": {"Vzz_1e21_V_per_m2": -18.3, "asymmetry": 0.85, "Vzz_axis": "at 88° to its shortest bond (to C)", "isotope": "17O", "quadrupole_coupling_size_MHz": 11.3, "highest_NQR_line_MHz": 3.06}, "Te": {"Vzz_1e21_V_per_m2": -38.2, "asymmetry": 0.35}, "F1": {"Vzz_1e21_V_per_m2": 12.7, "asymmetry": 0.05}, "F2": {"Vzz_1e21_V_per_m2": 16.8, "asymmetry": 0.25}, "F3": {"Vzz_1e21_V_per_m2": 16.3, "asymmetry": 0.24}, "F4": {"Vzz_1e21_V_per_m2": 13.6, "asymmetry": 0.03}}}, "structure": {"cell": {"a": 7.398, "b": 12.133, "c": 7.892, "beta": 110.62}, "sites": [["C", "2a", -0.002, 0, 0.457], ["C", "2a", 0.1988, 0.0982, 0.7138], ["C", "2a", 0.2262, 0.1177, 0.909], ["C", "2a", 0.2738, 0.4624, 0.0211], ["C", "2a", 0.3079, 0.0233, 0.189], ["C", "2a", 0.271, 0.7209, 0.4012], ["C", "2a", 0.3423, 0.4015, 0.3199], ["C", "2a", 0.4309, 0.3084, 0.4463], ["H", "2a", -0.0391, 0.0777, 0.3829], ["H", "2a", 0.1266, 0.4453, 0.5833], ["H", "2a", 0.0914, 0.1469, 0.9223], ["H", "2a", 0.1171, 0.4573, 0.9877], ["H", "2a", 0.1597, 0.1752, 0.6367], ["H", "2a", 0.1163, 0.9592, 0.4287], ["H", "2a", 0.117, 0.7358, 0.3622], ["H", "2a", 0.1869, 0.0676, 0.2072], ["H", "2a", 0.1888, 0.4079, 0.2991], ["H", "2a", 0.324, 0.5452, 0.0712], ["H", "2a", 0.3121, 0.7206, 0.281], ["H", "2a", 0.3391, 0.1792, 0.9672], ["H", "2a", 0.3111, 0.4458, 0.9021], ["H", "2a", 0.3332, 0.0674, 0.7002], ["H", "2a", 0.4425, 0.0673, 0.2604], ["H", "2a", 0.3667, 0.2298, 0.3859], ["H", "2a", 0.3057, 0.6415, 0.4712], ["H", "2a", 0.3153, 0.9399, 0.2416], ["H", "2a", 0.4053, 0.3193, 0.5741], ["H", "2a", 0.4126, 0.4798, 0.3772], ["O", "2a", 0.049, 0.0189, 0.6463], ["O", "2a", 0.2797, 0.0151, 1.0021], ["O", "2a", 0.3677, 0.3809, 0.1524], ["O", "2a", 0.3666, 0.8084, 0.5193], ["Te", "2a", 0.2587, 0.8257, 0.8298], ["F", "2a", 0.0279, 0.7772, 0.6257], ["F", "2a", 0.085, 0.7986, 0.953], ["F", "2a", 0.3241, 0.6754, 0.8197], ["F", "2a", 0.4436, 0.8062, 0.0779]], "relaxed_in": "r²SCAN+rVV10", "starting_structure": "a measured one from the Crystallography Open Database"}, "ground_state": {"method": "r²SCAN+rVV10", "program": "dft", "energy_above_hull_meV_per_atom": 208, "magnetic_order": "none"}, "notes_on_the_results": {"notes": ["By Löwdin's projections, O2's p orbital along the axis of Vzz holds 1.90 electrons, and the two across it 1.43 each on average; O3's p orbital along the axis of Vzz holds 1.88 electrons, and the two across it 1.43 each on average; O4's p orbital along the axis of Vzz holds 1.88 electrons, and the two across it 1.43 each on average. These counts move charge from anions to cations, so they compare only between sites with like neighbours, and to about 0.03 electron. In our tests such counts followed large changes of a gradient, but not always those of about 10%.", "Where the asymmetry is near 1, Vzz's sign and axis say little.", "The remaining notes are on the crystal's structure and ground state.", "The crystal's relaxation moved far from the starting structure.", "Its volume ends 8% smaller than in the measured structure from which it began. The calculation leaves out thermal and zero-point expansion."]}, "run_times": {"this_property": ["r²SCAN+rVV10 single point with electric field gradients (74 atoms, 60 k-points): 47 s on 16 vCPUs (Intel Xeon).", "r²SCAN+rVV10 single point (74 atoms, 60 k-points): 2.1 min on 16 vCPUs (Intel Xeon).", "Together these used 46 vCPU-minutes."]}}